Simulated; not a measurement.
{"series": "Loss of a proton from Ru(III) with n × oxalate, at a net charge of +3 − 2n", "what_changes": "the number of ligands, n", "about": "These values are gathered from the members' own records, and the series may have further members that aren't given here. A pair of members is compared in the methods that have both. The methods disagree on it if two put it in opposite orders, each by more than any stated margin, and it's otherwise too close to tell if one is within that margin. Signs are counted likewise. A percentage is null where the mean size is within the margin. Agreement between methods doesn't show that they're right.", "quantities": [{"quantity": "pKa, with 12 outer waters", "methods_and_checks": ["Single points in def2-TZVPD and SMD water, with any CCSD(T) in a local approximation (DLPNO) and near its basis limit, on B3LYP-D4's structures and vibrations of the lowest forms that a learned potential proposed, at 25 °C. Any CCSD(T) has ωB97M-V's outer waters. All methods share their arrangements, which scatter by about 6 kJ/mol a solute, so small differences between members may be chance. Against 183 pKa values of complexes and oxoacids that were measured, or follow from measured constants, ωB97M-V's values with 12 outer waters were 1.6 powers of ten off on average (26% of their mean size), with a mean error of −0.3. The other methods' average misses were: PBE0-D3(BJ) 2.2, r²SCAN-D4 2.6, CCSD(T) 2.1 (on 81). Between like-charged cases that differ only in the ion or the ligand, the 1548 changes were off by 55% of their measured mean size, and 90% of the 1221 of a power of ten or more had the right sign. Within one oxidation state, the 563 changes were off by 80% of their measured mean size, and 85% of the 362 of a power of ten or more had the right sign. The check of ωB97M-V, whose marks were 2 powers of ten, 50% and 85%, was missed. "], "members": [{"member": "n = 1", "note": "[Ru(C₂O₄)(H₂O)₄]⁺ ⇌ [Ru(C₂O₄)(OH)(H₂O)₃] + H⁺.", "ωB97M-V": 4.2, "PBE0-D3(BJ)": 3.9, "r²SCAN-D4": 2.8}, {"member": "n = 2", "note": "[Ru(C₂O₄)₂(H₂O)₂]⁻ ⇌ [Ru(C₂O₄)₂(OH)(H₂O)]²⁻ + H⁺.", "ωB97M-V": 7.9, "PBE0-D3(BJ)": 6.9, "r²SCAN-D4": 6.6}], "agreement": {"margin": 0.5, "all methods": {"on_each_member's_sign": {"agree": 2, "disagree": 0}, "on_each_pair's_order": {"agree": 1, "disagree": 0}}, "PBE0-D3(BJ) against ωB97M-V": {"on_each_member's_sign": {"agree": 2, "disagree": 0}, "on_each_pair's_order": {"agree": 1, "disagree": 0}, "mean_difference": -0.65, "mean_absolute_difference_as_percent_of_the_mean_size": 10.7, "mean_absolute_difference_in_changes_between_members_as_percent_of_their_mean_size": 18.9}, "r²SCAN-D4 against ωB97M-V": {"on_each_member's_sign": {"agree": 2, "disagree": 0}, "on_each_pair's_order": {"agree": 1, "disagree": 0}, "mean_difference": -1.35, "mean_absolute_difference_as_percent_of_the_mean_size": 22.3, "mean_absolute_difference_in_changes_between_members_as_percent_of_their_mean_size": 2.7}}}, {"quantity": "pKa, with no outer waters", "methods_and_checks": ["Single points in def2-TZVPD and SMD water, with any CCSD(T) in a local approximation (DLPNO) and near its basis limit, on B3LYP-D4's structures and vibrations of the lowest forms that a learned potential proposed, at 25 °C. Each species' form was chosen by ωB97M-V, allowing for outer waters, and so needn't be its lowest without them, or in another method. Against 184 pKa values of complexes and oxoacids that were measured, or follow from measured constants, ωB97M-V's values with no outer waters were 3.7 powers of ten off on average (61% of their mean size), with a mean error of −1.6. The other methods' average misses were: PBE0-D3(BJ) 3.7, r²SCAN-D4 3.6, LC-ωPBE-D3(BJ) 3.8, CCSD(T) 4.3 (on 98). Between like-charged cases that differ only in the ion or the ligand, the 1583 changes were off by 91% of their measured mean size, and 87% of the 1256 of a power of ten or more had the right sign. Within one oxidation state, the 564 changes were off by 118% of their measured mean size, and 85% of the 363 of a power of ten or more had the right sign. The check of ωB97M-V, whose marks were 2 powers of ten, 50% and 85%, was missed. "], "members": [{"member": "n = 1", "note": "[Ru(C₂O₄)(H₂O)₄]⁺ ⇌ [Ru(C₂O₄)(OH)(H₂O)₃] + H⁺.", "ωB97M-V": -1.9, "PBE0-D3(BJ)": 0.4, "r²SCAN-D4": -1.4, "LC-ωPBE-D3(BJ)": 1.2}, {"member": "n = 2", "note": "[Ru(C₂O₄)₂(H₂O)₂]⁻ ⇌ [Ru(C₂O₄)₂(OH)(H₂O)]²⁻ + H⁺.", "ωB97M-V": 3.3, "PBE0-D3(BJ)": 5.9, "r²SCAN-D4": 4.0, "LC-ωPBE-D3(BJ)": 6.2}], "agreement": {"margin": 0.5, "all methods": {"on_each_member's_sign": {"agree": 1, "disagree": 1}, "on_each_pair's_order": {"agree": 1, "disagree": 0}}, "PBE0-D3(BJ) against ωB97M-V": {"on_each_member's_sign": {"agree": 1, "disagree": 0, "too_close_to_tell": 1}, "on_each_pair's_order": {"agree": 1, "disagree": 0}, "mean_difference": 2.45, "mean_absolute_difference_as_percent_of_the_mean_size": 94.2, "mean_absolute_difference_in_changes_between_members_as_percent_of_their_mean_size": 5.8}, "r²SCAN-D4 against ωB97M-V": {"on_each_member's_sign": {"agree": 2, "disagree": 0}, "on_each_pair's_order": {"agree": 1, "disagree": 0}, "mean_difference": 0.6, "mean_absolute_difference_as_percent_of_the_mean_size": 23.1, "mean_absolute_difference_in_changes_between_members_as_percent_of_their_mean_size": 3.8}, "LC-ωPBE-D3(BJ) against ωB97M-V": {"on_each_member's_sign": {"agree": 1, "disagree": 1}, "on_each_pair's_order": {"agree": 1, "disagree": 0}, "mean_difference": 3.0, "mean_absolute_difference_as_percent_of_the_mean_size": 115.4, "mean_absolute_difference_in_changes_between_members_as_percent_of_their_mean_size": 3.8}}}]}